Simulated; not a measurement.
{"formula": "HfNi9Al2", "space_group": "P4/mmm", "property": "plasma frequency and Fermi velocity", "method": {"name": "r²SCAN", "program": "The DFT code and BoltzTraP2 26.3.1", "known_error": "In our tests on 28 metals, its plasma frequencies missed the measured ones by 13% in the median and were mostly too high, most of all in the magnets Fe and FeSn, at 1.7 and 2.6 times the measured."}, "notes": ["BoltzTraP2 interpolated the bands from 355 irreducible k-points. The sums over the Fermi surface are at 300 K, without spin–orbit coupling. The plasma frequency is Drude's, unscreened. All electrons are taken to have one mean free path λ, which isn't calculated. Correlations that make electrons heavier are left out.", "These are the figures of the magnetic order that is given, and can change much with that order.", "The remaining notes are on the crystal's structure and ground state.", "r²SCAN can give a metal moments that are too large, or that the real one lacks, and can choose the wrong order."], "caution": "The crystal's structure or ground state is in some doubt; see the notes after the results.", "values": {"plasma_frequency_eV": 2.82, "rms_fermi_velocity_1e5_m_per_s": 2.37, "resistivity_times_mean_free_path_1e-16_ohm_m2": 19.0, "lowest_plasma_frequency_eV": 2.49, "highest_plasma_frequency_eV": 2.97, "resistivity_times_mean_free_path_along_best_axis_1e-16_ohm_m2": 16.5, "resistivity_times_mean_free_path_along_worst_axis_1e-16_ohm_m2": 27.5, "spin_polarisation_of_current_percent": 6}, "structure": {"cell": {"a": 3.604, "c": 10.624}, "sites": [["Hf", "1a", 0, 0, 0], ["Ni", "1c", 0.5, 0.5, 0], ["Ni", "2e", 0, 0.5, 0.5], ["Ni", "2h", 0.5, 0.5, 0.339], ["Ni", "4i", 0, 0.5, 0.1783], ["Al", "2g", 0, 0, 0.3395]], "relaxed_in": "r²SCAN", "starting_structure": "a calculated one from the Alexandria database"}, "ground_state": {"method": "r²SCAN", "program": "dft", "energy_above_hull_meV_per_atom": 8, "magnetic_order": "ferromagnetic", "kind_of_order_is_decided_in_this_method": false}, "notes_on_the_results": {"notes": ["The plasma frequency is 2.97 eV in the ab plane and 2.49 along c, with a root mean square of 2.82.", "The resistivity times λ is 16.5 × 10⁻¹⁶ Ω m² in the ab plane and 27.5 along c, with a harmonic mean of 19.0.", "The mean plasma frequency is 2.05 eV for the majority spin and 1.93 eV for the minority spin, which add in squares. In these sums the two spins have 0.08 and 0.54 states per eV and atom, with root-mean-square velocities of 4.80 and 1.74 × 10⁵ m/s. With one relaxation time, the current's spin polarisation is 6%, in favour of the majority spin.", "The remaining notes are on the crystal's structure and ground state.", "The magnetic order is undecided, since the lowest states are too close to rank with confidence."]}, "run_times": {"this_property": ["r²SCAN single point with band energies, 5 runs (12 atoms, 784 k-points, spin-polarised): from 19 s (bands at 60 k-points) to 43 s (bands at 320 k-points) on 16 vCPUs (AMD EPYC), summing to 2.5 min.", "BoltzTraP2, band interpolation and Boltzmann transport, 3 runs (12 atoms, 21 bands): from 9 s (60 irreducible k-points) to 11 s (355 irreducible k-points) on 4 vCPUs (AMD EPYC), summing to 31 s.", "Together these used 42 vCPU-minutes."]}}